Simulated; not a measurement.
{"formula": "C14H8Cl5O3PS", "space_group": "P-1", "property": "electric field gradients and quadrupole couplings", "method": {"name": "r²SCAN+rVV10", "program": "dft", "known_error": "In our tests on 74 crystals, 83 quadrupole couplings of various elements lay typically 10% from the measured ones, and within 25% four times in five, though small ones can be far off."}, "notes": ["The gradients are for atoms at rest. Vzz is the tensor's principal value of largest size. A coupling is the size of eQVzz/h, for the isotope's tabulated quadrupole moment Q (Stone, IAEA, INDC(NDS)-0833, 2021). A site's number counts its element's sites in the structure's order.", "Our tests had no ²H. Where water or a CH₃, NH₃ or NH₄ group turns, a measured coupling is an average, and can be far smaller.", "The remaining notes are on the crystal's structure and ground state.", "In a crystal of molecules, the gap in r²SCAN+rVV10 was typically 35 to 45% narrower than by G₀W₀ in our tests."], "caution": "Some of these results are doubtful; see the notes after them.", "structure": {"cell": {"a": 9.259, "b": 10.436, "c": 10.402, "alpha": 100.77, "beta": 100.2, "gamma": 113.4}, "sites": [["C", "2i", 0.0233, 0.412, 0.3581], ["C", "2i", 0.0574, 0.1945, 0.3255], ["C", "2i", 0.0748, 0.8749, 0.7908], ["C", "2i", 0.1076, 0.3365, 0.4007], ["C", "2i", 0.1088, 0.6559, 0.7584], ["C", "2i", 0.1263, 0.0292, 0.8692], ["C", "2i", 0.1572, 0.7974, 0.8343], ["C", "2i", 0.1882, 0.6988, 0.2063], ["C", "2i", 0.2331, 0.8014, 0.3303], ["C", "2i", 0.2635, 0.1451, 0.8293], ["C", "2i", 0.2574, 0.6025, 0.1957], ["C", "2i", 0.3433, 0.8094, 0.4443], ["C", "2i", 0.3694, 0.611, 0.3091], ["C", "2i", 0.4125, 0.713, 0.4334], ["H", "2i", 0.0621, 0.5242, 0.413], ["H", "2i", 0.0997, 0.6936, 0.1194], ["H", "2i", 0.1769, 0.0458, 0.9774], ["H", "2i", 0.2126, 0.387, 0.4899], ["H", "2i", 0.2245, 0.5217, 0.0998], ["H", "2i", 0.2589, 0.8482, 0.9259], ["H", "2i", 0.3749, 0.89, 0.5402], ["H", "2i", 0.4988, 0.7172, 0.5212], ["P", "2i", 0.1735, 0.0103, 0.2625], ["O", "2i", 0.0106, 0.9363, 0.1394], ["O", "2i", 0.1434, 0.1211, 0.3702], ["O", "2i", 0.1618, 0.8963, 0.3463], ["S", "2i", 0.3676, 0.0881, 0.205], ["Cl", "2i", 0.2021, 0.1413, 0.6571], ["Cl", "2i", 0.214, 0.5607, 0.8097], ["Cl", "2i", 0.3188, 0.3199, 0.9393], ["Cl", "2i", 0.4364, 0.1081, 0.8536], ["Cl", "2i", 0.4543, 0.4896, 0.2963]], "relaxed_in": "r²SCAN+rVV10", "starting_structure": "a measured one from the Crystallography Open Database"}, "values": {"sites": {"C1": {"Vzz_1e21_V_per_m2": 2.72, "asymmetry": 0.19}, "C2": {"Vzz_1e21_V_per_m2": -3.71, "asymmetry": 0.82}, "C3": {"Vzz_1e21_V_per_m2": 1.38, "asymmetry": 0.98}, "C4": {"Vzz_1e21_V_per_m2": 2.46, "asymmetry": 0.2}, "C5": {"Vzz_1e21_V_per_m2": -3.26, "asymmetry": 0.74}, "C6": {"Vzz_1e21_V_per_m2": 4.6, "asymmetry": 0.61}, "C7": {"Vzz_1e21_V_per_m2": 2.5, "asymmetry": 0.18}, "C8": {"Vzz_1e21_V_per_m2": 2.31, "asymmetry": 0.18}, "C9": {"Vzz_1e21_V_per_m2": -3.87, "asymmetry": 0.89}, "C10": {"Vzz_1e21_V_per_m2": -2.79, "asymmetry": 0.07}, "C11": {"Vzz_1e21_V_per_m2": 2.48, "asymmetry": 0.14}, "C12": {"Vzz_1e21_V_per_m2": 2.62, "asymmetry": 0.15}, "C13": {"Vzz_1e21_V_per_m2": -3.37, "asymmetry": 0.72}, "C14": {"Vzz_1e21_V_per_m2": 2.7, "asymmetry": 0.2}, "H1": {"Vzz_1e21_V_per_m2": 2.86, "asymmetry": 0.06, "isotope": "2H", "quadrupole_coupling_size_MHz": 0.198, "highest_NQR_line_MHz": 0.151}, "H2": {"Vzz_1e21_V_per_m2": 2.87, "asymmetry": 0.08, "isotope": "2H", "quadrupole_coupling_size_MHz": 0.198, "highest_NQR_line_MHz": 0.153}, "H3": {"Vzz_1e21_V_per_m2": 2.46, "asymmetry": 0.06, "isotope": "2H", "quadrupole_coupling_size_MHz": 0.17, "highest_NQR_line_MHz": 0.13}, "H4": {"Vzz_1e21_V_per_m2": 2.83, "asymmetry": 0.07, "isotope": "2H", "quadrupole_coupling_size_MHz": 0.196, "highest_NQR_line_MHz": 0.15}, "H5": {"Vzz_1e21_V_per_m2": 2.89, "asymmetry": 0.07, "isotope": "2H", "quadrupole_coupling_size_MHz": 0.2, "highest_NQR_line_MHz": 0.153}, "H6": {"Vzz_1e21_V_per_m2": 2.84, "asymmetry": 0.07, "isotope": "2H", "quadrupole_coupling_size_MHz": 0.196, "highest_NQR_line_MHz": 0.151}, "H7": {"Vzz_1e21_V_per_m2": 2.83, "asymmetry": 0.06, "isotope": "2H", "quadrupole_coupling_size_MHz": 0.196, "highest_NQR_line_MHz": 0.15}, "H8": {"Vzz_1e21_V_per_m2": 2.84, "asymmetry": 0.06, "isotope": "2H", "quadrupole_coupling_size_MHz": 0.197, "highest_NQR_line_MHz": 0.15}, "P": {"Vzz_1e21_V_per_m2": -6.05, "asymmetry": 0.57}, "O1": {"Vzz_1e21_V_per_m2": 17.0, "asymmetry": 0.53, "isotope": "17O", "quadrupole_coupling_size_MHz": 10.5, "highest_NQR_line_MHz": 3.0}, "O2": {"Vzz_1e21_V_per_m2": 15.4, "asymmetry": 0.71, "isotope": "17O", "quadrupole_coupling_size_MHz": 9.56, "highest_NQR_line_MHz": 2.66}, "O3": {"Vzz_1e21_V_per_m2": 15.8, "asymmetry": 0.61, "isotope": "17O", "quadrupole_coupling_size_MHz": 9.8, "highest_NQR_line_MHz": 2.77}, "S": {"Vzz_1e21_V_per_m2": 17.7, "asymmetry": 0.16, "isotope": "33S", "quadrupole_coupling_size_MHz": 29.7, "highest_NQR_line_MHz": 14.9}, "Cl1": {"Vzz_1e21_V_per_m2": 39.1, "asymmetry": 0.01, "Vzz_axis": "towards a neighbouring C", "isotope": "35Cl", "quadrupole_coupling_size_MHz": 77.3, "highest_NQR_line_MHz": 38.6}, "Cl2": {"Vzz_1e21_V_per_m2": 35.6, "asymmetry": 0.12, "Vzz_axis": "towards a neighbouring C", "isotope": "35Cl", "quadrupole_coupling_size_MHz": 70.3, "highest_NQR_line_MHz": 35.2}, "Cl3": {"Vzz_1e21_V_per_m2": 39.2, "asymmetry": 0.02, "Vzz_axis": "towards a neighbouring C", "isotope": "35Cl", "quadrupole_coupling_size_MHz": 77.5, "highest_NQR_line_MHz": 38.7}, "Cl4": {"Vzz_1e21_V_per_m2": 39.5, "asymmetry": 0.02, "Vzz_axis": "towards a neighbouring C", "isotope": "35Cl", "quadrupole_coupling_size_MHz": 78.1, "highest_NQR_line_MHz": 39.1}, "Cl5": {"Vzz_1e21_V_per_m2": 35.4, "asymmetry": 0.11, "Vzz_axis": "towards a neighbouring C", "isotope": "35Cl", "quadrupole_coupling_size_MHz": 69.8, "highest_NQR_line_MHz": 35.0}}}, "ground_state": {"method": "r²SCAN+rVV10", "program": "dft", "energy_above_hull_meV_per_atom": 263, "magnetic_order": "none"}, "notes_on_the_results": {"notes": ["By Löwdin's projections, Cl1's p orbital along the axis of Vzz holds 1.22 electrons, and the two across it 1.94 each on average; Cl3's p orbital along the axis of Vzz holds 1.23 electrons, and the two across it 1.94 each on average; Cl4's p orbital along the axis of Vzz holds 1.22 electrons, and the two across it 1.94 each on average. These counts move charge from anions to cations, so they compare only between sites with like neighbours, and to about 0.03 electron. In our tests such counts followed large changes of a gradient, but not always those of about 10%.", "Where the asymmetry is near 1, Vzz's sign and axis say little.", "The remaining notes are on the crystal's structure and ground state.", "Its volume ends 6% smaller than in the measured structure from which it began. The calculation leaves out thermal and zero-point expansion."]}, "run_times": {"this_property": ["r²SCAN+rVV10 single point with electric field gradients (64 atoms, 48 k-points): 45 s on 16 vCPUs (Intel Xeon).", "r²SCAN+rVV10 single point (64 atoms, 48 k-points): 43 s on 16 vCPUs (Intel Xeon).", "Together these used 23 vCPU-minutes."]}}